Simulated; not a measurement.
{"material": "an amorphous solid of 80.0% TeO₂, 15.0% Li₂O, 5.0% TiO₂ by moles", "nominal_atomic_percent": {"Li": 10.0, "O": 61.67, "Te": 26.67, "Ti": 1.67}, "how_its_cells_were_made": "The learned potential PET-MAD-S 1.6 cooled 6 melts of about 100 atoms (starting temperature 3200 to 3600 K) at 88 to 98 K/ps, with its pressure corrected to DFT's, to 45% of their starting temperature, and then to 300 K in a few ps. VASP, in r²SCAN+rVV10 without spin, then relaxed each glass's atoms and volume at 0 K. Springs kept the hot anions from pairing. So fast a quench leaves more disorder than a real glass has, and the composition may really crystallise or unmix.", "cell": "Number 3 of 6. One cell's values scatter about the glass's.", "atoms_in_the_cell": {"Li": 10, "O": 61, "Te": 26, "Ti": 2}, "structure": {"method": "A learned potential's quench, last relaxed in r²SCAN+rVV10 by our DFT code.", "cubic_cell_side_angstrom": 11.419, "positions_angstrom": {"Li": [[7.82, 3.95, 10.35], [9.2, 4.05, 2.92], [11.4, 1.59, 3.0], [1.24, 4.26, 9.46], [0.49, 0.37, 9.44], [7.92, 5.26, 4.67], [5.31, 10.97, 5.01], [3.57, 4.46, 7.29], [0.59, 6.79, 9.91], [6.95, 5.57, 7.63]], "O": [[7.35, 10.84, 1.88], [10.61, 10.55, 6.06], [1.03, 9.92, 4.0], [3.23, 9.11, 5.4], [6.26, 5.4, 3.55], [6.98, 7.42, 8.08], [9.13, 5.42, 10.35], [8.0, 9.23, 9.58], [8.14, 3.32, 4.5], [3.39, 0.33, 4.9], [8.01, 7.56, 0.42], [7.48, 0.42, 10.64], [10.11, 2.54, 1.89], [10.45, 8.83, 2.23], [1.11, 1.18, 7.78], [5.99, 8.03, 4.5], [10.0, 10.31, 11.2], [2.08, 7.77, 0.31], [9.21, 6.1, 3.54], [7.95, 3.84, 8.35], [9.81, 8.07, 7.98], [10.9, 1.74, 4.95], [5.51, 4.39, 7.3], [8.36, 0.85, 6.13], [5.06, 8.9, 9.09], [8.95, 2.42, 10.95], [3.69, 5.52, 11.04], [5.75, 2.2, 9.13], [9.85, 10.99, 8.54], [5.55, 10.3, 6.73], [2.76, 3.37, 8.84], [6.01, 9.52, 11.29], [11.1, 4.32, 3.83], [8.04, 4.69, 1.47], [10.8, 3.47, 9.26], [2.99, 9.79, 7.91], [6.3, 1.14, 4.21], [11.36, 5.98, 5.75], [5.07, 4.03, 1.53], [0.46, 5.67, 8.26], [4.04, 6.88, 2.67], [2.67, 5.98, 6.52], [0.65, 9.76, 9.47], [5.38, 10.3, 3.18], [0.91, 5.38, 11.08], [1.75, 2.41, 3.77], [4.08, 1.36, 2.64], [8.14, 9.59, 4.13], [2.16, 7.44, 8.97], [2.55, 0.66, 10.24], [11.33, 11.41, 1.94], [10.43, 8.23, 4.87], [10.52, 7.82, 10.6], [4.96, 0.52, 0.5], [7.12, 1.84, 1.68], [3.12, 2.64, 6.34], [6.21, 4.8, 10.83], [10.2, 3.61, 6.61], [8.32, 6.22, 6.27], [2.63, 3.1, 0.54], [0.34, 1.74, 11.13]], "Te": [[2.9, 1.7, 8.05], [10.96, 6.44, 3.92], [9.58, 6.59, 0.32], [10.55, 3.24, 0.15], [0.32, 3.39, 5.37], [6.57, 8.05, 10.05], [4.58, 3.79, 11.07], [2.12, 1.32, 0.52], [5.72, 11.22, 10.38], [1.21, 6.95, 7.04], [8.17, 1.52, 4.28], [10.16, 0.72, 6.98], [8.32, 7.99, 6.78], [2.0, 10.49, 5.52], [4.57, 8.84, 7.13], [0.01, 9.87, 0.94], [6.49, 2.83, 7.56], [2.22, 6.0, 0.82], [3.53, 2.22, 4.31], [9.93, 4.73, 8.18], [6.39, 5.5, 1.46], [8.51, 0.86, 0.81], [4.85, 6.52, 4.27], [2.41, 9.14, 9.72], [6.85, 9.11, 2.85], [10.31, 9.92, 4.03]], "Ti": [[5.74, 0.6, 2.33], [9.84, 9.37, 9.46]]}}, "density": {"method": "The volume that VASP's r²SCAN+rVV10 gave after the learned potential's quench.", "known_error": "It was 4% from the measured density (root mean square) in 45 oxide glasses and dense films.", "g_per_cm3": 4.97}, "thermal_conductivity": {"method": "Calculated by the harmonic theory of Allen and Feldman, in r²SCAN+rVV10 without spin, by our plane-wave PAW DFT code. That relaxed the cell's atoms again at its volume, to 0.003 eV/Å, and found its force constants by perturbation theory, at 500 eV and Γ. They were interpolated to 4×4×4 wavevectors, with the long-ranged forces of the Born charges. A mode's diffusivity sums its couplings to the others by the heat flux, and we gave that sum's delta function a Gaussian's standard deviation of 1 meV, which is four spacings of the lower half of the modes. The modes have Bose–Einstein statistics, and the structure is frozen at every temperature. Anharmonicity, the long free paths of sound waves, any electrons' heat and a film's interfaces are left out.", "known_error": "It usually reads low, and it failed its check on films. For about 55 bulk oxide glasses at room temperature, it gave a median 0.8 of the measured value, and 0.65 to 1.1 for eight in ten. About a quarter of those were measured as diffusivities, which we multiplied by our own heat capacities. For 19 oxide and nitride films the median was 0.8 too, but that range was 0.5 to 1.6, and it predicted the changes between one laboratory's films no better than assuming none. In–Zn and In–Ga–Zn oxides read 0.45 to 0.75, and no oxide of Hf or Zr could be checked. Other temperatures are nearly unchecked, and the cold values can be much lower still, as Si₃N₄'s was at 100 K.", "at_300_k_w_per_m_k": 0.531, "along_x_y_and_z_at_300_k_w_per_m_k": [0.551, 0.506, 0.538], "by_temperature_w_per_m_k": {"100 K": 0.301, "150 K": 0.391, "200 K": 0.454, "250 K": 0.499, "300 K": 0.531, "400 K": 0.572, "500 K": 0.595, "600 K": 0.609}}, "dielectric_response": {"method": "Perturbation theory in r²SCAN+rVV10 by our DFT code, on a shifted 2×2×2 mesh, with the ions' part from the harmonic modes at Γ. One soft mode can dominate that part in a cell.", "known_error": "These weren't themselves checked against measurements. In 356 oxide cells both constants were a median 2% above those of a method in VASP, whose static constant erred by about 25% against measured oxides. That one was 1.6 to 1.8 times too high for five of nine films with much La or Zr, and only 0.4 to 0.6 of the four highest measured constants, those of Nb₂O₅, SrTa₂O₆, LaLuO₃ and a bismuth borate.", "electronic_dielectric_constant": 4.25, "static_dielectric_constant": 19.2, "mean_born_charges_e": {"Li": 1.13, "O": -2.09, "Te": 4.07, "Ti": 5.32}}, "run_times": ["r²SCAN+rVV10 relaxation, perturbation theory with a field and Allen–Feldman sums in our DFT code (99 atoms): 731 s on 16 vCPUs (AMD EPYC)."]}